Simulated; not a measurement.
{"formula": "Co3IrTe8", "space_group": "C2/m", "property": "one free layer's structure and bands, and the energy to peel it off the crystal", "method": {"name": "r²SCAN+rVV10", "program": "dft", "known_error": "In our tests its exfoliation energies lay within the wide scatter of measurements for three crystals and 35% under the one measurement for a fourth, and of gapless layers only graphene has been compared, whose work function it put 0.3 eV too low."}, "notes": ["Energies are for each Å² that the layer has in the crystal.", "The layer's values leave out spin–orbit coupling.", "The shortest contact between the crystal's layers is Te–Te.", "The layer was relaxed with about 14 Å of vacuum between its images, keeping its symmetry, and wasn't tested for distortions or unstable vibrations. Its cell is converged to about 0.3% by its stress, with any steps made between relaxations in fixed cells.", "The space group and the ground state are the bulk crystal's, as are the sizes of the errors in the later notes, though their warnings about the method hold for the layer too."], "structure": {"free_layer": {"layer_group_in_its_standard_setting": "p-3m1", "cell": {"a": 7.271, "b": 7.271, "gamma": 120.0}, "columns": ["element", "x", "y", "height_Å"], "atoms": [["Co", 0.0, 0.5, 0.0], ["Co", 0.5, 0.0, 0.0], ["Co", 0.5, 0.5, 0.0], ["Ir", 0.0, 0.0, 0.0], ["Te", 0.3456, 0.1728, -1.491], ["Te", 0.8272, 0.1728, -1.491], ["Te", 0.8272, 0.6544, -1.491], ["Te", 0.3333, 0.6667, -1.446], ["Te", 0.6667, 0.3333, 1.446], ["Te", 0.1728, 0.3456, 1.491], ["Te", 0.1728, 0.8272, 1.491], ["Te", 0.6544, 0.8272, 1.491]], "relaxed_in": "r²SCAN+rVV10"}, "bulk_crystal": {"cell": {"a": 11.052, "b": 7.592, "c": 8.595, "beta": 130.01}, "sites": [["Co", "2a", 0, 0, 0], ["Co", "4f", 0.25, 0.25, 0.5], ["Ir", "2b", 0, 0.5, 0], ["Te", "4i", 0.0486, 0, 0.3326], ["Te", "4i", 0.4491, 0, 0.6564], ["Te", "8j", 0.2083, 0.242, 0.172]], "relaxed_in": "r²SCAN+rVV10", "starting_structure": "a calculated one from the Alexandria database"}}, "values": {"exfoliation_energy_meV_per_Å2": 39.9, "exfoliation_energy_meV_per_atom": 166, "layer_band_gap_eV": 0.0, "layer_work_function_eV": 5.16, "layer_magnetic_order": "none", "layer_thickness_between_outermost_nuclei_Å": 2.98, "layer_strain_when_freed_percent": {"least": -4.3, "greatest": -4.2}, "layer_spacing_in_the_crystal_Å": 5.53, "shortest_contact_between_layers_Å": 3.52}, "ground_state": {"method": "r²SCAN+rVV10", "program": "dft", "energy_above_hull_meV_per_atom": 34, "magnetic_order": "none"}, "notes_on_the_results": {"notes": ["The layer's bands touch or nearly do, so in this method any gap is under 0.05 eV."]}, "run_times": {"this_property": ["r²SCAN+rVV10 single point, 13 runs (12 atoms): from 14 s (64 k-points, cell with vacuum) to 54 s (768 k-points) on 16 vCPUs (AMD EPYC), summing to 9.2 min.", "r²SCAN+rVV10 single point (12 atoms, 64 k-points, cell with vacuum): 21 s on 4 vCPUs (AMD EPYC).", "r²SCAN+rVV10 relaxation in a fixed cell, 5 runs (12 atoms, 64 k-points, cell with vacuum): from 10 s to 18 s (both of those: 5 steps) on 16 vCPUs (AMD EPYC), summing to 68 s.", "r²SCAN+rVV10 single point with band energies (12 atoms, 64 k-points, bands at 55 k-points, cell with vacuum): 24 s on 16 vCPUs (AMD EPYC).", "Together these used 2.9 vCPU-hours."]}}